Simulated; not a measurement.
{"material": "Cu(111) on ScN(001) (rock salt structure)", "family": "metal films on covalent crystals", "design": {"metal": "Cu(111)", "substrate": "ScN(001)"}, "interface": "Cu(111) on ScN(001) (rock salt structure)", "metal_structure": "fcc", "model": "A clean film on a clean face, at 0 K. It is strained to a common cell with at least six of its atoms to a layer, and never to a smaller one or a multiple of that, even where the two lattices match, so it usually meets the face at many different sites. The work of adhesion is the work to part them, or twice the metal's surface energy if that is less. The contact angle follows from it by the Young–Dupré equation.", "method": "r²SCAN+rVV10 with PAW at 450 eV, in the DFT code. The learned potential PET-MAD searched for the face's reconstruction and the film's placing, and DFT relaxed the lowest that it found, with the ceramic's lower half held and the film's outer layers rigid. There is no dipole correction. Each material's crystal and surface energy, and an insulator's band edges, were calculated once beforehand, and aren't among this design's timed runs.", "check_against_measurements": {"summary": "This method failed its check. The work of adhesion was compared with published wetting, mostly read at second hand. Nearly all is of liquid drops, whose works were divided by 0.78, the median ratio of the liquids' measured tensions to the calculated surface energies. On 27 pairs, changes were 0.65 J/m² off, where 0.45 was allowed and predicting none gives 0.61, and the values were 0.7 J/m² too high on average, perhaps because the measured faces were oxidised. Changes of metal on one crystal were 0.44 off, against 0.70, and changes of crystal 0.92, against 0.36. The angle was not scored, and the height and the barrier are unchecked. Only six of the listed crystals were compared, and no film of Sb, Bi or a compound.", "properties": {}}, "warnings": ["A barrier below about 1 eV may be no barrier at all, since r²SCAN's Fermi level stops near its own conduction edge, which lies up to 0.8 eV below HSE06's."], "caution": "Some of these results are doubtful; see the notes after them.", "work_of_adhesion_J_per_m2": 1.59, "work_to_part_J_per_m2": 1.59, "work_to_part_before_sides_relax_J_per_m2": 2.0, "work_to_part_by_PET_MAD_J_per_m2": 1.26, "given_back_as_sides_relax_J_per_m2": {"film": 0.4, "ceramic": 0.02}, "contact_angle_degrees": 98, "metal_surface_energy_J_per_m2": 1.85, "ceramic_surface_energy_mean_of_both_faces_J_per_m2": 1.58, "first_layer_above_highest_ceramic_atom_angstrom": 2.34, "first_layer_to_nearest_ceramic_atom": {"Cu–Sc": {"least_angstrom": 2.65, "mean_angstrom": 2.75, "film_atoms": 9, "film_atoms_near_the_least": 9, "near_means_within_angstrom": 0.35}, "Cu–N": {"least_angstrom": 2.07, "mean_angstrom": 2.66, "film_atoms": 9, "film_atoms_near_the_least": 4, "near_means_within_angstrom": 0.35}}, "in_the_top_angstrom_of_a_cell_of_the_bare_face": "1 N and 1 Sc", "area_angstrom2": 50.4, "film_principal_strains": [0.0294, -0.0095], "angle_as_laid_between_film_shortest_in_plane_bond_and_face_shortest_repeat_degrees": 15.9, "k_mesh": [6, 2, 1], "electron_barrier_with_HSE06_edges_eV": -0.2, "ceramic_HSE06_gap_on_its_mesh_eV": 0.91, "barrier_range_over_the_middle_atoms_eV": 0.26, "barrier_definition": "The bulk's HSE06 conduction edge, lined up on the electrostatic potential at the slab's middle atoms, less the slab's r²SCAN+rVV10 Fermi level. The range is the span of those atoms' line-ups. That span is between single sites of a thin, relaxed slab, and isn't the mean's error. In 173 test designs the innermost atoms alone moved the mean by at most about 0.25 eV.", "bulk_HSE06_and_r2SCAN_edges_seconds_on_16_CPUs": 4, "crystals": ["ScN is indexed in Fm-3m, with a = 4.489 Å, as DFT relaxed it. It started from the Crystallography Open Database's entry 1539297, which PET-MAD relaxed first."], "structure_relaxed_by_PET_MAD": {"cell_angstrom": [[3.174, 3.174, 0.0], [-6.349, 9.523, 0.0], [0.0, 0.0, 26.245]], "elements": ["Sc", "Sc", "Sc", "Sc", "Sc", "N", "N", "N", "N", "N", "Sc", "Sc", "Sc", "Sc", "Sc", "N", "N", "N", "N", "N", "Sc", "Sc", "Sc", "Sc", "Sc", "N", "N", "N", "N", "N", "Sc", "Sc", "Sc", "Sc", "Sc", "N", "N", "N", "N", "N", "Cu", "Cu", "Cu", "Cu", "Cu", "Cu", "Cu", "Cu", "Cu", "Cu", "Cu", "Cu", "Cu", "Cu", "Cu", "Cu", "Cu", "Cu", "Cu", "Cu", "Cu", "Cu", "Cu", "Cu", "Cu", "Cu", "Cu", "Cu", "Cu", "Cu", "Cu", "Cu", "Cu", "Cu", "Cu", "Cu"], "positions_angstrom": [[-1.587, 7.936, 5.506], [-4.761, 7.936, 5.506], [-4.761, 11.11, 5.506], [1.587, 4.761, 5.506], [-1.587, 4.761, 5.506], [-3.174, 6.349, 5.5], [-3.174, 9.523, 5.5], [-0.0, 0.0, 5.5], [-0.0, 3.175, 5.5], [-0.0, 6.349, 5.5], [-3.174, 6.349, 7.69], [-3.174, 9.523, 7.69], [0.0, 0.0, 7.69], [-0.0, 3.174, 7.69], [-0.0, 6.349, 7.69], [-1.587, 7.936, 7.69], [-4.762, 7.936, 7.69], [1.587, 1.587, 7.69], [1.587, 4.762, 7.69], [-1.587, 4.762, 7.69], [-1.589, 7.938, 9.939], [-4.76, 7.935, 9.938], [1.585, 1.591, 9.932], [1.587, 4.762, 9.93], [-1.584, 4.76, 9.932], [-3.179, 6.354, 9.954], [-3.17, 9.52, 9.955], [-0.0, 0.002, 9.933], [-0.0, 3.176, 9.95], [0.001, 6.35, 9.935], [-3.175, 6.349, 12.15], [-3.177, 9.525, 12.155], [-6.356, 9.532, 12.1], [-0.001, 3.175, 12.172], [0.01, 6.34, 12.104], [-1.568, 7.918, 12.169], [-4.78, 7.956, 12.168], [1.591, 1.583, 12.143], [1.588, 4.761, 12.139], [-1.593, 4.767, 12.144], [-2.022, 11.578, 14.355], [0.338, 12.426, 14.82], [-0.314, 9.905, 14.808], [-3.909, 13.478, 14.62], [-1.463, 14.18, 14.244], [-5.614, 15.189, 14.646], [-3.163, 15.924, 14.848], [-4.34, 20.245, 14.323], [-4.899, 17.618, 14.246], [-1.192, 12.671, 16.605], [-1.805, 10.256, 16.719], [0.688, 10.932, 16.718], [-2.862, 14.412, 16.673], [-0.437, 15.084, 16.472], [-4.673, 16.231, 16.679], [-2.141, 16.948, 16.729], [-6.423, 17.894, 16.593], [-4.011, 18.654, 16.479], [-0.092, 13.713, 18.689], [-0.798, 11.244, 18.689], [-1.503, 8.775, 18.689], [-1.856, 15.477, 18.689], [-2.561, 13.008, 18.689], [-3.619, 17.24, 18.689], [-4.325, 14.771, 18.689], [-5.383, 19.004, 18.689], [-6.088, 16.535, 18.689], [-2.208, 11.597, 20.745], [0.26, 12.302, 20.745], [-0.445, 9.834, 20.745], [-3.972, 13.36, 20.745], [-1.503, 14.066, 20.745], [-5.736, 15.124, 20.745], [-3.267, 15.829, 20.745], [-4.325, 20.062, 20.745], [-5.03, 17.593, 20.745]]}, "structure_relaxed_by_DFT": {"cell_angstrom": [[3.174, 3.174, 0.0], [-6.349, 9.523, 0.0], [0.0, 0.0, 26.245]], "elements": ["Sc", "Sc", "Sc", "Sc", "Sc", "N", "N", "N", "N", "N", "Sc", "Sc", "Sc", "Sc", "Sc", "N", "N", "N", "N", "N", "Sc", "Sc", "Sc", "Sc", "Sc", "N", "N", "N", "N", "N", "Sc", "Sc", "Sc", "Sc", "Sc", "N", "N", "N", "N", "N", "Cu", "Cu", "Cu", "Cu", "Cu", "Cu", "Cu", "Cu", "Cu", "Cu", "Cu", "Cu", "Cu", "Cu", "Cu", "Cu", "Cu", "Cu", "Cu", "Cu", "Cu", "Cu", "Cu", "Cu", "Cu", "Cu", "Cu", "Cu", "Cu", "Cu", "Cu", "Cu", "Cu", "Cu", "Cu", "Cu"], "positions_angstrom": [[-1.587, 7.936, 5.506], [-4.761, 7.936, 5.506], [-4.761, 11.11, 5.506], [1.587, 4.761, 5.506], [-1.587, 4.761, 5.506], [-3.174, 6.349, 5.5], [-3.174, 9.523, 5.5], [-0.0, 0.0, 5.5], [-0.0, 3.175, 5.5], [-0.0, 6.349, 5.5], [-3.174, 6.349, 7.69], [-3.174, 9.523, 7.69], [0.0, 0.0, 7.69], [0.0, 3.174, 7.69], [0.0, 6.349, 7.69], [-1.587, 7.936, 7.69], [-4.762, 7.936, 7.69], [1.587, 1.587, 7.69], [1.587, 4.762, 7.69], [-1.587, 4.762, 7.69], [-1.588, 7.938, 9.944], [-4.761, 7.937, 9.942], [1.586, 1.589, 9.931], [1.586, 4.763, 9.924], [-1.588, 4.762, 9.933], [-3.18, 6.355, 9.962], [-3.171, 9.52, 9.962], [0.0, -0.001, 9.936], [-0.001, 3.176, 9.947], [-0.002, 6.351, 9.939], [-3.175, 6.349, 12.166], [-3.18, 9.529, 12.168], [-6.366, 9.54, 12.106], [-0.002, 3.174, 12.172], [0.013, 6.335, 12.113], [-1.565, 7.919, 12.176], [-4.785, 7.964, 12.18], [1.588, 1.587, 12.138], [1.589, 4.762, 12.119], [-1.592, 4.767, 12.142], [-2.002, 11.566, 14.289], [0.34, 12.432, 14.796], [-0.308, 9.901, 14.79], [-3.91, 13.488, 14.608], [-1.468, 14.185, 14.207], [-5.617, 15.202, 14.646], [-3.16, 15.93, 14.826], [-4.347, 20.254, 14.279], [-4.893, 17.616, 14.211], [-1.204, 12.674, 16.554], [-1.808, 10.258, 16.675], [0.675, 10.942, 16.676], [-2.871, 14.42, 16.635], [-0.442, 15.087, 16.441], [-4.672, 16.235, 16.642], [-2.146, 16.952, 16.69], [-6.434, 17.893, 16.556], [-4.022, 18.661, 16.458], [-0.086, 13.703, 18.635], [-0.792, 11.234, 18.635], [-1.497, 8.765, 18.635], [-1.85, 15.466, 18.635], [-2.555, 12.997, 18.635], [-3.613, 17.23, 18.635], [-4.319, 14.761, 18.635], [-5.377, 18.993, 18.635], [-6.082, 16.524, 18.635], [-2.203, 11.586, 20.691], [0.266, 12.292, 20.691], [-0.439, 9.823, 20.691], [-3.966, 13.35, 20.691], [-1.497, 14.055, 20.691], [-5.73, 15.114, 20.691], [-3.261, 15.819, 20.691], [-4.319, 20.051, 20.691], [-5.024, 17.582, 20.691]]}, "notes_on_the_results": {"known_limit": "The size of a negative barrier is unsure. Such a value says only that this method finds no barrier, with r²SCAN+rVV10's Fermi level above even HSE06's bulk conduction edge. Electrons can then enter the ceramic and bend its bands over 1 to 3 nm, so the value depends on the depth at which it's read, which here is the middle of a thin slab. On TiO₂ and titanates, and less so on NaTaO₃ and WO₃, a negative value may come more from the line-up than from bending, as it depends on which atoms place the edge. Which atoms place the edge correctly wasn't established.", "warnings": ["With so narrow a gap in HSE06, the slab probably has next to none in r²SCAN, so the barrier means little."]}, "run_times": ["search of a film's placings with PET-MAD (76 atoms): 49 s on 16 vCPUs (AMD EPYC).", "r²SCAN+rVV10 relaxation of a slab, 5 runs (36 to 76 atoms): 30 to 367 s each on 16 vCPUs (AMD EPYC, Intel Xeon).", "r²SCAN+rVV10 levels of a slab (76 atoms): 99 s on 16 vCPUs (AMD EPYC)."]}